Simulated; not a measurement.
{"series": "Guests making the same hops into vacancies of amorphous TaN, in which only the guest changes", "guest": "Bi", "host": "amorphous TaN", "what": "One Bi atom on a site of Ta, hopping into a vacancy of that site's element beside it. A real glass needn't diffuse by vacancies, which can close up, above all when it's warm.", "method": "Plane-wave PAW DFT in our DFT code, in neutral cells at the host's own lattice, with a Gaussian smearing of 0.1 eV and no vibrational terms. r²SCAN relaxed the atoms to about 0.025 eV/Å, and ran climbing-image elastic bands to 0.06, at the one k-point (¼, ¼, ¼) and without the program's default test that a top has only one unstable direction. Its energies are single points with a search for lower electronic states, on a shifted 2×2×2 mesh, with a smooth cutoff centred on 510 eV, and are extrapolated to no smearing. PBEsol and RPBE have the same structures, scaled to the host's volume in that functional, with no relaxation or search of their own, so a very low barrier can come out negative. They start from r²SCAN's state, or for a foreign guest from V to Ni afresh, with a moment on it.", "search": "The learned potential PET-MAD-S 1.6 tried 24 random vacancies, each with up to three of its nearest like atoms. 23 stayed open at both ends of a hop with a barrier, and each took its easiest such hop. r²SCAN ran 12 of them for the host's own atom, and these are among those that it confirmed. So they aren't a fair sample of all its sites, and probably favour that atom over a guest. A guest starts from that atom's band. The potential also relaxed three bowed paths for it, and r²SCAN ran the lowest that went another way, if that was about as low. Other neighbours' hops, and the vacancy's way back round the guest, weren't tried.", "definitions": "The substitution energy is that of exchanging a host atom for the guest, with both elements as reservoirs. It and the binding count from any lower state to which the host relaxed once its atom was put back (host_settled_by_eV). A vacancy's formation energy is against its own element too. The binding is positive where the guest makes the vacancy cheaper to form. The barrier is the path's top over its start. The activation over the host's own atom is the guest's barrier, less that atom's on the same hop and less the binding. An element's reference is its crystal, relaxed in each functional: rhombohedral Bi; body-centred cubic Ta. A rate is (kT/h) exp(−barrier/kT), with that prefactor assumed, for a guest that is already at the start. It ignores the hop back, and so is no rate of diffusion. Neighbours lie within 0.45 Å of the sum of the two covalent radii. Charges and volumes are Bader's, and are null where the program warned of unstable basins at or beside the guest, and for Be, whose charges proved erratic. Moments are Hirshfeld's, and in a host that is otherwise no magnet a small one on the cell alone may be an artefact. atoms_near lists those within 3.6 Å of the guest, by their x, y and z from it in Å. band is at the one k-point, and gives each image's distance of the guest from its start in Å, and its energy in eV. Of the other bands, an unfinished one was usually stopped as too high, so its top is no saddle, and one to no well ends under 0.05 eV below its top. band's_warnings are the program's own codes. estimated_change_at_a_relaxed_volume_eV comes from the pressures and the bulk modulus, and isn't included in any value.", "lab_check": "This sort of host hasn't been checked. In metallic glasses, changes between guests in the main method's mean activation over the host's own atom missed those in measured activation energies of diffusion by 105% of their size.", "known_errors": "Sites differ, and one guest's barriers in one host scatter by a median 60% of their mean. A missed path leaves a barrier too high. Twice as many bowed paths from another seed moved 48 barriers by a mean of 0.000 eV (0.0% of their mean size). Going from the one k-point to the mesh moved 1309 barriers of voids and vacancies by a mean of 0.05 eV (5% of their mean size), and a 3×3×3 mesh then moved 16 voids' barriers by a mean of 0.02 eV (1% of their mean size). VASP's r²SCAN, on the same structures, differed from 23 barriers by a mean of 0.005 eV (0.5% of their mean size). The test of a top's order left 13 voids' barriers unchanged, 12 of them in metallic glasses. Three more, in trial cells of nitrides, gave no comparison, as the repeat found a lower start. No larger cell was tried.", "the_host": {"cells": "3 periodic cells with no surface, chosen from four or five for a low energy and no strong Bragg peak, though so small a cell can be partly ordered or demixed. Learned potentials quenched them from the melt (NEP89, under 1 GPa, at about 600 K/ps; PET-MAD-S 1.6 at about 300 K/ps), with springs to keep hot anions from pairing. The learned PET-MAD-S 1.6 annealed each briefly and kept whichever of 430 or more local disturbances, swaps of unlike atoms among them, lowered it, and r²SCAN relaxed it to about zero stress. Such a glass can still settle further, and a deposited film can be more porous, less pure or crystalline.", "atoms_in_a_cell": {"N": 56, "Ta": 56}, "in_r²SCAN_without_spin": {"density_g_cm3": 13.41, "one_cell's_rough_bulk_modulus_GPa": 250, "states_at_the_Fermi_level_per_eV_and_atom": 0.26, "mean_Bader_charges_e": {"N": -1.7, "Ta": 1.7}}}, "over_the_hops": {"on_Ta_sites": {"substitution_energy_eV": {"count": 4, "mean": {"r²SCAN": 4.92, "PBEsol": 4.68, "RPBE": 4.48}, "r²SCAN's_range": [3.84, 5.48], "r²SCAN's_standard_error": 0.38, "methods'_agreement_beyond_0.05_eV": {"on_each_member's_sign": {"agree": 4, "disagree": 0}, "on_each_pair's_order": {"agree": 6, "disagree": 0}}}, "binding_to_the_vacancy_eV": {"count": 1, "mean": {"r²SCAN": 0.97, "PBEsol": 0.8, "RPBE": 0.87}, "methods'_agreement_beyond_0.05_eV": {"on_each_member's_sign": {"agree": 1, "disagree": 0}}}, "barrier_eV": {"count": 1, "mean": {"r²SCAN": 0.42, "PBEsol": 0.4, "RPBE": 0.34}, "methods'_agreement_beyond_0.05_eV": {"on_each_member's_sign": {"agree": 1, "disagree": 0}}}, "activation_over_the_host's_own_atom_eV": {"count": 1, "mean": {"r²SCAN": -1.75, "PBEsol": -1.68, "RPBE": -1.63}, "methods'_agreement_beyond_0.05_eV": {"on_each_member's_sign": {"agree": 1, "disagree": 0}}}}}, "hops": [{"hop": 1, "cell": 1, "between_sites_of": "Ta", "no_barrier": "From both sites the guest relaxed to within 1 Å of one place, so it makes no hop between them.", "no_binding": "The guest's places with and without the vacancy are 2.7 Å apart, so the difference between two sites would count as binding.", "doubts": ["At the start, the guest lies over 1 Å from its place in the hop of the host's own atom."], "substitution_energy_eV": {"r²SCAN": 5.48, "PBEsol": 5.37, "RPBE": 5.07}, "barrier_of_the_host's_own_atom_eV": {"r²SCAN": 1.26, "PBEsol": 1.33, "RPBE": 1.25}, "vacancy's_formation_energy_with_no_guest_eV": {"r²SCAN": 1.42, "PBEsol": 1.67, "RPBE": 1.04}, "in_r²SCAN": {"with_no_vacancy": {"distance_from_the_site_Å": 0.2, "neighbours": {"N": {"count": 4, "shortest_Å": 2.25, "mean_Å": 2.38}, "Ta": {"count": 10, "shortest_Å": 2.87, "mean_Å": 3.2}}, "charge_e": 0.82, "volume_Å³": 18.1, "moment_μB": 0.0}, "at_the_start": {"neighbours": {"Ta": {"count": 6, "shortest_Å": 2.98, "mean_Å": 3.16}}, "charge_e": -0.45, "volume_Å³": 31.3, "moment_μB": 0.0, "atoms_near": "N -0.29 2.61 1.23; N 2.83 -0.08 -0.69; Ta 2.06 1.85 -1.11; N -1.20 -0.71 -2.64; Ta -1.88 -2.14 -1.00; Ta 1.38 1.50 2.24; Ta -1.74 2.54 -0.21; N -0.22 0.32 3.07; Ta -0.11 1.04 -3.16; N 1.86 -2.45 -1.68; Ta 0.55 -1.81 -2.99; N -0.97 -3.37 0.50; N -1.69 2.19 -2.21; N 2.70 -0.17 2.31"}}}, {"hop": 2, "cell": 2, "between_sites_of": "Ta", "no_barrier": "The guest hardly rests at its start, as its path rises by under 0.05 eV, on the band or in the single points.", "no_binding": "The pair falls from its start with hardly any barrier, so that is no resting place.", "substitution_energy_eV": {"r²SCAN": 5.43, "PBEsol": 5.32, "RPBE": 5.01}, "barrier_of_the_host's_own_atom_eV": {"r²SCAN": 1.63, "RPBE": 1.68}, "vacancy's_formation_energy_with_no_guest_eV": {"r²SCAN": 2.39, "PBEsol": 2.97, "RPBE": 1.88}, "in_r²SCAN": {"with_no_vacancy": {"distance_from_the_site_Å": 0.8, "neighbours": {"N": {"count": 2, "shortest_Å": 2.5, "mean_Å": 2.53}, "Ta": {"count": 10, "shortest_Å": 2.81, "mean_Å": 3.17}}, "charge_e": 0.17, "volume_Å³": 22.0, "moment_μB": 0.0}, "at_the_start": {"neighbours": {"N": {"count": 2, "shortest_Å": 2.19, "mean_Å": 2.2}, "Ta": {"count": 6, "shortest_Å": 2.89, "mean_Å": 3.29}}, "charge_e": 1.15, "volume_Å³": 20.9, "moment_μB": 0.0, "atoms_near": "N -1.54 1.54 0.26; N 1.97 0.30 -0.97; N -1.27 -2.22 0.70; N 1.74 1.27 1.66; Ta -0.52 -2.54 -1.29; N 2.14 -1.47 1.37; N -0.60 0.78 3.02; Ta 0.54 -2.78 1.48; N 0.51 -1.59 -2.78; N 0.61 2.54 -2.04; Ta 1.48 -0.36 3.01; Ta 3.32 0.18 0.72; Ta -1.60 -1.10 2.82; Ta 2.40 -1.01 -2.30"}}}, {"hop": 3, "cell": 2, "between_sites_of": "Ta", "doubts": ["Some of these results are doubtful; see the notes after them."], "barrier_eV": {"r²SCAN": 0.42, "PBEsol": 0.4, "RPBE": 0.34}, "end_over_start_eV": {"r²SCAN": 0.4, "PBEsol": 0.37, "RPBE": 0.33}, "substitution_energy_eV": {"r²SCAN": 4.93, "PBEsol": 4.47, "RPBE": 4.42}, "binding_to_the_vacancy_eV": {"r²SCAN": 0.97, "PBEsol": 0.8, "RPBE": 0.87}, "activation_over_the_host's_own_atom_eV": {"r²SCAN": -1.75, "PBEsol": -1.68, "RPBE": -1.63}, "barrier_of_the_host's_own_atom_eV": {"r²SCAN": 1.21, "PBEsol": 1.28, "RPBE": 1.1}, "vacancy's_formation_energy_with_no_guest_eV": {"r²SCAN": 2.35, "PBEsol": 2.76, "RPBE": 1.87}, "log10_of_the_hop's_rate_per_s": {"100 °C": {"r²SCAN": 7.2, "PBEsol": 7.5, "RPBE": 8.3, "spread": 1.1}, "400 °C": {"r²SCAN": 10.0, "PBEsol": 10.1, "RPBE": 10.6, "spread": 0.6}}, "in_r²SCAN": {"with_no_vacancy": {"distance_from_the_site_Å": 0.4, "neighbours": {"N": {"count": 4, "shortest_Å": 2.41, "mean_Å": 2.51}, "Ta": {"count": 9, "shortest_Å": 2.9, "mean_Å": 3.16}}, "charge_e": 0.71, "volume_Å³": 19.8, "moment_μB": 0.0}, "at_the_start": {"neighbours": {"N": {"count": 3, "shortest_Å": 2.26, "mean_Å": 2.35}, "Ta": {"count": 8, "shortest_Å": 2.92, "mean_Å": 3.3}}, "charge_e": 1.01, "volume_Å³": 20.4, "moment_μB": 0.0, "atoms_near": "N 0.49 1.90 -1.13; N 0.40 -1.80 -1.33; N -2.23 1.18 -0.03; N 0.40 -2.34 1.35; Ta -1.12 -2.69 0.08; Ta 1.92 -2.27 -0.06; N -1.29 0.08 2.73; N 2.95 -0.54 -0.55; Ta 2.68 0.29 1.53; N 1.45 -0.54 2.87; Ta -1.22 2.87 -0.98; N -0.99 -0.17 -3.22; Ta -2.21 1.89 1.91; N 1.78 2.12 2.12; Ta -3.49 -0.36 0.22; Ta 2.04 2.88 -0.02; Ta 0.31 1.16 3.38"}, "at_the_top": {"neighbours": {"N": {"count": 4, "shortest_Å": 2.17, "mean_Å": 2.31}, "Ta": {"count": 9, "shortest_Å": 2.95, "mean_Å": 3.32}}, "charge_e": 1.38, "volume_Å³": 18.6, "moment_μB": 0.0, "atoms_near": "N -0.40 1.86 1.03; N -0.73 -1.93 0.75; N 1.77 -0.61 1.45; N -2.03 -0.43 -1.43; N 1.46 -0.64 -2.43; N 1.99 2.14 -0.04; Ta -0.43 -0.07 -2.91; Ta 0.11 3.05 -0.78; Ta -1.69 -2.41 -1.21; Ta 0.93 -2.46 1.98; Ta 3.10 0.72 0.90; Ta 2.21 1.50 -2.16; Ta -2.18 2.58 0.85; Ta -2.73 1.41 -1.69"}, "moving_most_across_the_top": "N, 4.5 Å from the guest", "at_the_end": {"neighbours": {"N": {"count": 4, "shortest_Å": 2.16, "mean_Å": 2.31}, "Ta": {"count": 9, "shortest_Å": 2.93, "mean_Å": 3.33}}, "charge_e": 1.39, "volume_Å³": 18.5, "moment_μB": 0.0}, "jump_Å": 2.16, "neighbours_left_behind": 6, "other_atoms_that_moved_over_1_Å": [], "band": [[0.0, 0.0], [0.0, -0.02], [0.1, 0.12], [0.3, -0.05], [0.9, 0.02], [1.6, -0.15], [1.8, -0.18], [1.9, 0.36], [2.1, 0.45], [2.2, 0.44]], "band's_warnings": ["neb_end_point"], "moved_with_spin": false, "rise_in_the_cell's_pressure_from_start_to_top_GPa": 0.57, "estimated_change_at_a_relaxed_volume_eV": {"barrier": -0.06}}, "notes_on_the_results": {"doubts": ["The end lies under 0.05 eV below the top, on the band or in the single points, so the guest may fall straight back.", "At the start, a host atom lies over 1 Å from its place in the hop of the host's own atom.", "At the end, a host atom lies over 1 Å from its place in the hop of the host's own atom."]}}, {"hop": 4, "cell": 3, "between_sites_of": "Ta", "no_barrier": "From both sites the guest relaxed to within 1 Å of one place, so it makes no hop between them.", "no_binding": "The guest's places with and without the vacancy are 1.2 Å apart, so the difference between two sites might count as binding.", "doubts": ["At the start, the guest lies over 1 Å from its place in the hop of the host's own atom."], "substitution_energy_eV": {"r²SCAN": 3.84, "PBEsol": 3.56, "RPBE": 3.44}, "barrier_of_the_host's_own_atom_eV": {"r²SCAN": 2.21, "PBEsol": 2.28, "RPBE": 2.02}, "vacancy's_formation_energy_with_no_guest_eV": {"PBEsol": 2.16, "RPBE": 1.32}, "in_r²SCAN": {"with_no_vacancy": {"distance_from_the_site_Å": 0.4, "neighbours": {"N": {"count": 2, "shortest_Å": 2.36, "mean_Å": 2.4}, "Ta": {"count": 10, "shortest_Å": 2.86, "mean_Å": 3.15}}, "charge_e": 0.29, "volume_Å³": 19.9, "moment_μB": 0.0}, "at_the_start": {"neighbours": {"Ta": {"count": 8, "shortest_Å": 2.91, "mean_Å": 3.08}}, "charge_e": -0.68, "volume_Å³": 28.3, "moment_μB": 0.0, "atoms_near": "Ta 1.56 -2.26 -0.96; Ta -1.26 -1.54 -2.15; Ta 2.92 0.29 -0.34; Ta -2.82 -0.93 0.49; Ta -1.66 1.41 -2.12; Ta 1.30 1.14 -2.56; Ta -0.37 0.51 3.12; N 2.22 2.29 0.29; N -0.14 2.73 -1.76; N 1.38 -2.79 0.98; N -2.14 -0.32 2.45; N -2.85 -0.24 -1.59; N 2.81 -0.15 1.73; N 0.09 2.36 2.45; N -0.28 -3.25 -1.07; N 2.56 -0.75 -2.23; Ta 2.11 1.72 2.22; N -2.03 2.90 0.22"}}}], "run_times": ["r²SCAN relaxations and elastic bands in our DFT code, for a hop into a vacancy, 4 runs (111 atoms): 43 to 79 s each on one H200.", "searches for lower electronic states, and single points in r²SCAN, PBEsol and RPBE, in our DFT code, 5 runs (111 to 112 atoms): 43 to 142 s each on one H200.", "a search for paths on the learned potential PET-MAD-S 1.6, 4 runs (111 atoms): 53 to 655 s each on 4 vCPUs (Intel Xeon).", "r²SCAN relaxations and elastic bands in our DFT code, for a hop into a vacancy, 4 runs (111 atoms): 503 to 1,528 s each on 16 vCPUs (AMD EPYC 9755, Intel Xeon 6975P-C).", "searches for lower electronic states, and single points in r²SCAN, PBEsol and RPBE, in our DFT code, 6 runs (111 to 112 atoms): 44 to 126 s each on one H100.", "r²SCAN relaxations in our DFT code, of a guest on the host's site, 4 runs (112 atoms): 185 to 354 s each on 8 vCPUs (AMD EPYC).", "searches for lower electronic states, and single points in r²SCAN, PBEsol and RPBE, in our DFT code, 4 runs (112 atoms): 1,301 to 2,413 s each on 16 vCPUs (AMD EPYC 9755, Intel Xeon, Intel Xeon 6975P-C).", "r²SCAN relaxation of an element's crystal in our DFT code, 2 runs (1 to 2 atoms): 11 to 18 s each on 8 vCPUs (AMD EPYC).", "PBEsol relaxation of an element's crystal in our DFT code, 2 runs (1 to 2 atoms): 8 to 12 s each on 8 vCPUs (AMD EPYC).", "RPBE relaxation of an element's crystal in our DFT code, 2 runs (1 to 2 atoms): 9 to 13 s each on 8 vCPUs (AMD EPYC)."]}